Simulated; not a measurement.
{"material": "β-Al₀.₇₅In₀.₅Ga₀.₇₅O₃/β-Al₀.₅Ga₁.₅O₃ on β-Ga₂O₃(010)", "family": "junctions of β-Ga₂O₃'s alloys", "design": {"substrate": "beta-Ga2O3", "face": "010", "first": "beta-Al0.75In0.5Ga0.75O3", "second": "beta-Al0.5Ga1.5O3"}, "junction": "β-Al₀.₇₅In₀.₅Ga₀.₇₅O₃/β-Al₀.₅Ga₁.₅O₃ on β-Ga₂O₃(010)", "structure": "β-gallia", "substrate": "β-Ga₂O₃", "face": "(010)", "method": {"program": "dft", "version": "0.2.0 for most permittivities and relaxations of superlattices", "settings": "PAW at 520 eV. Each layer is relaxed in r²SCAN as a strained bulk crystal. Its band edges are those of a dielectric-dependent hybrid, which is PBE0 with its share of exact exchange set once to the inverse of the layer's electronic permittivity in r²SCAN. r²SCAN adds the shifts from a finer k-mesh and from spin–orbit coupling. The potentials at the atoms of an r²SCAN superlattice line up the two layers, whose middles are held while the interfaces relax, and the barriers are the mean of its two interfaces'."}, "check_against_measurements": {"summary": "The barrier for electrons was compared with 10 measured junctions of β-(Al,Ga)₂O₃ on β-Ga₂O₃ (Bhuiyan et al., 2020, 2021 and 2023; Wakabayashi et al., 2018), each a valence offset from photoemission plus measured gaps, with up to 52% Al, which was rounded to eighths. Its mean error was 0.07 eV in a value and 0.12 eV in a change between two junctions, but nine of the ten come from one laboratory and are uncertain by 0.15 to 0.2 eV, and four are on (100), which isn't offered here since its calculated value depends by up to 0.2 eV on where the alloy's cell is cut. The barrier for holes, on which the type of alignment rests, failed its check, and the face's effect, alloys with In or more Al, other substrates and the gaps are unchecked.", "properties": {"barrier for electrons": {"bar": "met", "least_change_taken_as_resolved": "0.2 eV"}}, "failed": {"barrier for holes": "an error in a change of 0.133 eV, against a bar of 0.06 and 0.125 for predicting no change"}}, "warnings": "An alloy is one small ordered cell, the interfaces are undoped, and the atoms don't vibrate. Whether a layer could be grown, or would relax its strain, separate or take another structure, is untested.", "definitions": "The barrier for electrons is the second layer's conduction edge less the first's, and that for holes is the first's valence edge less the second's. Of the four methods, the last is the result, and the only one that the check against measurements speaks of. The substrate only sets the lattice in the plane. Strain is positive under tension, against a lattice that in an alloy is interpolated linearly between calculated ones.", "barriers_from_the_first_layer_into_the_second_eV": {"r²SCAN": {"electrons": 0.458, "holes": -0.015}, "HSE06": {"electrons": 0.507, "holes": -0.003}, "dielectric-dependent hybrid": {"electrons": 0.506, "holes": -0.025}, "that hybrid with spin–orbit coupling": {"electrons": 0.506, "holes": -0.025}}, "calculated_alignment": "between straddling and staggered, as one barrier is under 0.1 eV", "layers": [{"material": "β-Al₀.₇₅In₀.₅Ga₀.₇₅O₃", "is_an_ordered_model_of_an_alloy": true, "strains_along_the_cell_vectors_in_the_plane_percent": [-0.58, -1.57], "principal_strains_in_the_plane_percent": [-2.19, -0.32], "strain_along_the_growth_percent": 1.06, "mean_bonds_A": {"In–O": 2.129, "Al–O": 1.969, "Al–O in tetrahedra": 1.795, "Ga–O in tetrahedra": 1.834}, "electronic_permittivity_r2scan": 3.53, "share_of_exact_exchange": 0.284, "orbitals_of_the_edges_r2scan": {"valence": {"O 2p": 0.988, "Ga 3d": 0.006}, "conduction": {"O 2s": 0.274, "O 2p": 0.111, "In 5s": 0.217, "In 5p": 0.017, "Al 3s": 0.091, "Al 3p": 0.006, "Ga 4s": 0.274, "Ga 4p": 0.01}}, "gap_eV": {"r²SCAN": 2.834, "HSE06": 3.902, "dielectric-dependent hybrid": 4.958, "that hybrid with spin–orbit coupling": 4.96}, "structure_before_relaxing_A": {"symbols": ["O", "O", "O", "O", "O", "O", "O", "O", "O", "O", "O", "O", "In", "In", "Al", "Al", "Al", "Ga", "Ga", "Ga"], "cell": [[5.809, 0.0, 0.0], [-2.925066, 11.899769, 0.0], [0.0, 0.0, 3.107559]], "positions": [[0.156354, 1.963462, 0.0], [2.764431, 2.05866, 0.0], [0.04208, 5.902285, 0.0], [2.841854, 5.997484, 0.0], [0.119503, 9.841109, 0.0], [2.72758, 9.936307, 0.0], [4.304387, 0.047599, 1.553779], [1.582036, 3.891225, 1.553779], [4.190113, 3.986423, 1.553779], [-1.306179, 7.913346, 1.553779], [1.301898, 8.008545, 1.553779], [-1.420453, 11.85217, 1.553779], [2.990452, 4.045922, 0.0], [-0.106518, 7.853848, 0.0], [1.356015, 1.903963, 1.553779], [1.527919, 9.995806, 1.553779], [4.354899, 1.070979, 0.0], [-1.470965, 10.82879, 0.0], [-0.008432, 4.878905, 1.553779], [2.892366, 7.020864, 1.553779]]}, "structure_after_relaxing_A": {"symbols": ["O", "O", "O", "O", "O", "O", "O", "O", "O", "O", "O", "O", "In", "In", "Al", "Al", "Al", "Ga", "Ga", "Ga"], "cell": [[5.809, 0.0, 0.0], [-2.925066, 11.899769, 0.0], [0.0, 0.0, 3.116755]], "positions": [[0.145768, 1.763473, 0.0], [2.730091, 1.828496, 0.0], [0.08086, 5.777494, -0.0], [2.831987, 6.11677, 0.0], [0.20731, 10.056605, -0.0], [2.676841, 10.110533, 0.0], [4.335974, 0.114774, 1.558378], [1.464657, 3.661762, 1.558378], [4.296763, 3.858793, 1.558378], [-1.407776, 8.064167, 1.558378], [1.417323, 8.223108, 1.558378], [-1.449394, 11.843774, 1.558378], [2.943137, 3.968945, 0.0], [-0.047449, 7.909539, -0.0], [1.278497, 1.741991, 1.558378], [1.56791, 10.180794, 1.558378], [4.339036, 0.994394, 0.0], [-1.466101, 10.881719, -0.0], [0.01287, 4.787979, 1.558378], [2.881037, 7.112582, 1.558378]]}}, {"material": "β-Al₀.₅Ga₁.₅O₃", "is_an_ordered_model_of_an_alloy": true, "strains_along_the_cell_vectors_in_the_plane_percent": [0.83, 0.92], "principal_strains_in_the_plane_percent": [0.82, 0.96], "strain_along_the_growth_percent": -0.83, "mean_bonds_A": {"Al–O": 1.945, "Ga–O": 1.995, "Ga–O in tetrahedra": 1.848}, "electronic_permittivity_r2scan": 3.57, "share_of_exact_exchange": 0.28, "orbitals_of_the_edges_r2scan": {"valence": {"O 2p": 0.983, "Ga 4p": 0.006, "Ga 3d": 0.006}, "conduction": {"O 2s": 0.303, "O 2p": 0.046, "Al 3s": 0.075, "Ga 4s": 0.559, "Ga 4p": 0.016}}, "gap_eV": {"r²SCAN": 3.278, "HSE06": 4.406, "dielectric-dependent hybrid": 5.439, "that hybrid with spin–orbit coupling": 5.44}, "structure_before_relaxing_A": {"symbols": ["O", "O", "O", "O", "O", "O", "O", "O", "O", "O", "O", "O", "Al", "Al", "Ga", "Ga", "Ga", "Ga", "Ga", "Ga"], "cell": [[5.809, 0.0, 0.0], [-2.925066, 11.899769, 0.0], [0.0, 0.0, 2.991042]], "positions": [[0.156354, 1.963462, 0.0], [2.764431, 2.05866, 0.0], [0.04208, 5.902285, 0.0], [2.841854, 5.997484, 0.0], [0.119503, 9.841109, 0.0], [2.72758, 9.936307, 0.0], [4.304387, 0.047599, 1.495521], [1.582036, 3.891225, 1.495521], [4.190113, 3.986423, 1.495521], [-1.306179, 7.913346, 1.495521], [1.301898, 8.008545, 1.495521], [-1.420453, 11.85217, 1.495521], [2.990452, 4.045922, 0.0], [-0.106518, 7.853848, 0.0], [1.356015, 1.903963, 1.495521], [1.527919, 9.995806, 1.495521], [4.354899, 1.070979, 0.0], [-1.470965, 10.82879, 0.0], [-0.008432, 4.878905, 1.495521], [2.892366, 7.020864, 1.495521]]}, "structure_after_relaxing_A": {"symbols": ["O", "O", "O", "O", "O", "O", "O", "O", "O", "O", "O", "O", "Al", "Al", "Ga", "Ga", "Ga", "Ga", "Ga", "Ga"], "cell": [[5.809, 0.0, 0.0], [-2.925066, 11.899769, 0.0], [0.0, 0.0, 2.982012]], "positions": [[0.155898, 1.981749, 0.0], [2.794061, 2.137197, 0.0], [0.035914, 5.950538, 0.0], [2.84802, 5.949231, 0.0], [0.089873, 9.762572, 0.0], [2.728036, 9.91802, 0.0], [4.297626, 0.031885, 1.491006], [1.61184, 3.928555, 1.491006], [4.146273, 4.044425, 1.491006], [-1.262339, 7.855344, 1.491006], [1.272094, 7.971214, 1.491006], [-1.413692, 11.867884, 1.491006], [2.977465, 4.0897, 0.0], [-0.093531, 7.810069, 0.0], [1.386395, 1.920402, 1.491006], [1.497539, 9.979367, 1.491006], [4.353545, 1.100213, 0.0], [-1.469611, 10.799557, 0.0], [-0.017654, 4.879998, 1.491006], [2.901588, 7.019771, 1.491006]]}}], "superlattice": {"thicknesses_A": {"β-Al₀.₅Ga₁.₅O₃": 10.4, "β-Al₀.₇₅In₀.₅Ga₀.₇₅O₃": 10.9}, "atoms_held": [2, 5, 9, 12, 16, 19, 22, 25, 29, 32, 36, 39, 44, 47, 50, 53, 58, 61, 64, 67, 71, 74, 78, 81, 85, 88, 93, 96, 100, 103, 107, 110, 113, 116, 121, 124, 127, 130, 135, 138], "structure_before_relaxing_A": {"symbols": ["O", "O", "O", "O", "O", "O", "O", "O", "O", "O", "O", "O", "O", "O", "O", "O", "O", "O", "O", "O", "O", "O", "O", "O", "O", "O", "O", "O", "O", "O", "O", "O", "O", "O", "O", "O", "O", "O", "O", "O", "O", "O", "Al", "Al", "Al", "Al", "Al", "Al", "Al", "Ga", "Ga", "Ga", "Ga", "Ga", "Ga", "Ga", "Ga", "Ga", "Ga", "Ga", "Ga", "Ga", "Ga", "Ga", "Ga", "Ga", "Ga", "Ga", "Ga", "Ga", "O", "O", "O", "O", "O", "O", "O", "O", "O", "O", "O", "O", "O", "O", "O", "O", "O", "O", "O", "O", "O", "O", "O", "O", "O", "O", "O", "O", "O", "O", "O", "O", "O", "O", "O", "O", "O", "O", "O", "O", "O", "O", "In", "In", "In", "In", "In", "In", "In", "Al", "Al", "Al", "Al", "Al", "Al", "Al", "Al", "Al", "Al", "Ga", "Ga", "Ga", "Ga", "Ga", "Ga", "Ga", "Ga", "Ga", "Ga", "Ga"], "cell": [[5.809, 0.0, 0.0], [-2.925066, 11.899769, 0.0], [0.0, 0.0, 21.345684]], "positions": [[0.155898, 1.981749, 0.0], [0.155898, 1.981749, 2.982012], [0.155898, 1.981749, 5.964024], [0.155898, 1.981749, 8.946036], [2.794061, 2.137197, 2.982012], [2.794061, 2.137197, 5.964024], [2.794061, 2.137197, 8.946036], [0.035914, 5.950538, 0.0], [0.035914, 5.950538, 2.982012], [0.035914, 5.950538, 5.964024], [0.035914, 5.950538, 8.946036], [2.84802, 5.949231, 2.982012], [2.84802, 5.949231, 5.964024], [2.84802, 5.949231, 8.946036], [0.089873, 9.762572, 0.0], [0.089873, 9.762572, 2.982012], [0.089873, 9.762572, 5.964024], [0.089873, 9.762572, 8.946036], [2.728036, 9.91802, 2.982012], [2.728036, 9.91802, 5.964024], [2.728036, 9.91802, 8.946036], [4.297626, 0.031885, 1.491006], [4.297626, 0.031885, 4.473018], [4.297626, 0.031885, 7.45503], [1.61184, 3.928555, 1.491006], [1.61184, 3.928555, 4.473018], [1.61184, 3.928555, 7.45503], [1.61184, 3.928555, 10.437042], [4.146273, 4.044425, 1.491006], [4.146273, 4.044425, 4.473018], [4.146273, 4.044425, 7.45503], [-1.262339, 7.855344, 1.491006], [-1.262339, 7.855344, 4.473018], [-1.262339, 7.855344, 7.45503], [-1.262339, 7.855344, 10.437042], [1.272094, 7.971214, 1.491006], [1.272094, 7.971214, 4.473018], [1.272094, 7.971214, 7.45503], [-1.413692, 11.867884, 1.491006], [-1.413692, 11.867884, 4.473018], [-1.413692, 11.867884, 7.45503], [-1.413692, 11.867884, 10.437042], [2.977465, 4.0897, 0.0], [2.977465, 4.0897, 2.982012], [2.977465, 4.0897, 5.964024], [2.977465, 4.0897, 8.946036], [-0.093531, 7.810069, 2.982012], [-0.093531, 7.810069, 5.964024], [-0.093531, 7.810069, 8.946036], [1.386395, 1.920402, 1.491006], [1.386395, 1.920402, 4.473018], [1.386395, 1.920402, 7.45503], [1.497539, 9.979367, 1.491006], [1.497539, 9.979367, 4.473018], [1.497539, 9.979367, 7.45503], [1.497539, 9.979367, 10.437042], [4.353545, 1.100213, 0.0], [4.353545, 1.100213, 2.982012], [4.353545, 1.100213, 5.964024], [4.353545, 1.100213, 8.946036], [-1.469611, 10.799557, 2.982012], [-1.469611, 10.799557, 5.964024], [-1.469611, 10.799557, 8.946036], [-0.017654, 4.879998, 1.491006], [-0.017654, 4.879998, 4.473018], [-0.017654, 4.879998, 7.45503], [2.901588, 7.019771, 1.491006], [2.901588, 7.019771, 4.473018], [2.901588, 7.019771, 7.45503], [2.901588, 7.019771, 10.437042], [0.145768, 1.763473, 11.995419], [0.145768, 1.763473, 15.112174], [0.145768, 1.763473, 18.228929], [2.730091, 1.828496, 11.995419], [2.730091, 1.828496, 15.112174], [2.730091, 1.828496, 18.228929], [2.730091, 1.828496, -0.0], [0.08086, 5.777494, 11.995419], [0.08086, 5.777494, 15.112174], [0.08086, 5.777494, 18.228929], [2.831987, 6.11677, 11.995419], [2.831987, 6.11677, 15.112174], [2.831987, 6.11677, 18.228929], [2.831987, 6.11677, -0.0], [0.20731, 10.056605, 11.995419], [0.20731, 10.056605, 15.112174], [0.20731, 10.056605, 18.228929], [2.676841, 10.110533, 11.995419], [2.676841, 10.110533, 15.112174], [2.676841, 10.110533, 18.228929], [2.676841, 10.110533, -0.0], [4.335974, 0.114774, 10.437042], [4.335974, 0.114774, 13.553797], [4.335974, 0.114774, 16.670552], [4.335974, 0.114774, 19.787307], [1.464657, 3.661762, 13.553797], [1.464657, 3.661762, 16.670552], [1.464657, 3.661762, 19.787307], [4.296763, 3.858793, 10.437042], [4.296763, 3.858793, 13.553797], [4.296763, 3.858793, 16.670552], [4.296763, 3.858793, 19.787307], [-1.407776, 8.064167, 13.553797], [-1.407776, 8.064167, 16.670552], [-1.407776, 8.064167, 19.787307], [1.417323, 8.223108, 10.437042], [1.417323, 8.223108, 13.553797], [1.417323, 8.223108, 16.670552], [1.417323, 8.223108, 19.787307], [-1.449394, 11.843774, 13.553797], [-1.449394, 11.843774, 16.670552], [-1.449394, 11.843774, 19.787307], [2.943137, 3.968945, 11.995419], [2.943137, 3.968945, 15.112174], [2.943137, 3.968945, 18.228929], [-0.047449, 7.909539, 11.995419], [-0.047449, 7.909539, 15.112174], [-0.047449, 7.909539, 18.228929], [-0.047449, 7.909539, -0.0], [1.278497, 1.741991, 10.437042], [1.278497, 1.741991, 13.553797], [1.278497, 1.741991, 16.670552], [1.278497, 1.741991, 19.787307], [1.56791, 10.180794, 13.553797], [1.56791, 10.180794, 16.670552], [1.56791, 10.180794, 19.787307], [4.339036, 0.994394, 11.995419], [4.339036, 0.994394, 15.112174], [4.339036, 0.994394, 18.228929], [-1.466101, 10.881719, 11.995419], [-1.466101, 10.881719, 15.112174], [-1.466101, 10.881719, 18.228929], [-1.466101, 10.881719, -0.0], [0.01287, 4.787979, 10.437042], [0.01287, 4.787979, 13.553797], [0.01287, 4.787979, 16.670552], [0.01287, 4.787979, 19.787307], [2.881037, 7.112582, 13.553797], [2.881037, 7.112582, 16.670552], [2.881037, 7.112582, 19.787307]]}, "structure_after_relaxing_A": {"symbols": ["O", "O", "O", "O", "O", "O", "O", "O", "O", "O", "O", "O", "O", "O", "O", "O", "O", "O", "O", "O", "O", "O", "O", "O", "O", "O", "O", "O", "O", "O", "O", "O", "O", "O", "O", "O", "O", "O", "O", "O", "O", "O", "Al", "Al", "Al", "Al", "Al", "Al", "Al", "Ga", "Ga", "Ga", "Ga", "Ga", "Ga", "Ga", "Ga", "Ga", "Ga", "Ga", "Ga", "Ga", "Ga", "Ga", "Ga", "Ga", "Ga", "Ga", "Ga", "Ga", "O", "O", "O", "O", "O", "O", "O", "O", "O", "O", "O", "O", "O", "O", "O", "O", "O", "O", "O", "O", "O", "O", "O", "O", "O", "O", "O", "O", "O", "O", "O", "O", "O", "O", "O", "O", "O", "O", "O", "O", "O", "O", "In", "In", "In", "In", "In", "In", "In", "Al", "Al", "Al", "Al", "Al", "Al", "Al", "Al", "Al", "Al", "Ga", "Ga", "Ga", "Ga", "Ga", "Ga", "Ga", "Ga", "Ga", "Ga", "Ga"], "cell": [[5.809, 0.0, 0.0], [-2.925066, 11.899769, 0.0], [0.0, 0.0, 21.345684]], "positions": [[0.193794, 1.890149, -0.126568], [0.160757, 1.986343, 2.956332], [0.155898, 1.981749, 5.964024], [0.205458, 1.897563, 9.031589], [2.788195, 2.121949, 2.985681], [2.794061, 2.137197, 5.964024], [2.775489, 2.086668, 8.974964], [0.056412, 5.780479, -0.044545], [0.03383, 5.936355, 2.959281], [0.035914, 5.950538, 5.964024], [0.05895, 5.975335, 8.952028], [2.817354, 5.901809, 3.004998], [2.84802, 5.949231, 5.964024], [2.824825, 5.907676, 8.951156], [0.179627, 9.996019, -0.111306], [0.101684, 9.781367, 2.974633], [0.089873, 9.762572, 5.964024], [0.104058, 9.808851, 8.940681], [2.721728, 9.979481, 2.972725], [2.728036, 9.91802, 5.964024], [2.723058, 9.994194, 8.977057], [4.319178, 0.081997, 1.446094], [4.297626, 0.031885, 4.473018], [4.308036, 0.059808, 7.479081], [1.604581, 3.879832, 1.473094], [1.61184, 3.928555, 4.473018], [1.604019, 3.913284, 7.452636], [1.54404, 3.783409, 10.346728], [4.11729, 4.008215, 1.512935], [4.146273, 4.044425, 4.473018], [4.152791, 4.035963, 7.423614], [-1.376754, 7.892199, 1.681205], [-1.262339, 7.855344, 4.473018], [-1.267591, 7.851154, 7.425133], [-1.333523, 7.931784, 10.247017], [1.338578, 8.025161, 1.606432], [1.272094, 7.971214, 4.473018], [1.279563, 7.982257, 7.445835], [-1.41256, 11.860319, 1.474556], [-1.413692, 11.867884, 4.473018], [-1.407577, 11.860126, 7.452671], [-1.415357, 11.881855, 10.470068], [2.94627, 4.00359, 0.041228], [2.96637, 4.048279, 3.007776], [2.977465, 4.0897, 5.964024], [2.961413, 4.023671, 8.875495], [-0.084622, 7.827288, 3.034347], [-0.093531, 7.810069, 5.964024], [-0.073116, 7.861305, 8.874055], [1.368193, 1.875679, 1.43368], [1.386395, 1.920402, 4.473018], [1.374572, 1.888149, 7.483457], [1.558344, 10.058625, 1.443772], [1.497539, 9.979367, 4.473018], [1.505783, 10.020633, 7.471095], [1.553308, 10.081629, 10.509139], [4.352511, 1.08199, -0.107152], [4.356539, 1.100143, 2.969582], [4.353545, 1.100213, 5.964024], [4.36299, 1.101753, 9.005343], [-1.4534, 10.805461, 2.975711], [-1.469611, 10.799557, 5.964024], [-1.454778, 10.828344, 8.970805], [-0.035211, 4.803485, 1.505038], [-0.017654, 4.879998, 4.473018], [-0.018866, 4.887644, 7.458854], [2.869531, 6.9542, 1.515786], [2.901588, 7.019771, 4.473018], [2.899698, 7.006767, 7.461953], [2.889835, 7.052641, 10.388461], [0.164062, 1.8236, 12.021446], [0.145768, 1.763473, 15.112174], [0.146899, 1.824022, 18.217932], [2.753738, 1.885895, 11.973477], [2.730091, 1.828496, 15.112174], [2.74242, 1.860994, 18.238218], [2.764104, 2.06631, -0.062862], [0.049777, 5.727525, 12.001407], [0.08086, 5.777494, 15.112174], [0.00754, 5.716268, 18.255262], [2.850688, 6.157751, 12.006469], [2.831987, 6.11677, 15.112174], [2.781696, 6.104082, 18.199063], [2.829484, 5.933358, -0.043729], [0.18239, 9.998831, 12.052765], [0.20731, 10.056605, 15.112174], [0.203959, 10.022123, 18.217013], [2.725085, 10.033268, 12.076409], [2.676841, 10.110533, 15.112174], [2.690812, 10.094624, 18.201576], [2.720184, 10.033763, -0.125876], [4.32675, 0.095244, 10.547085], [4.339414, 0.107918, 13.560306], [4.335974, 0.114774, 16.670552], [4.337174, 0.071282, 19.694673], [1.492663, 3.674826, 13.541448], [1.464657, 3.661762, 16.670552], [1.54122, 3.744307, 19.876548], [4.220316, 3.971375, 10.241181], [4.293797, 3.833831, 13.535404], [4.296763, 3.858793, 16.670552], [4.169028, 3.928819, 19.989079], [-1.396365, 8.053496, 13.540243], [-1.407776, 8.064167, 16.670552], [-1.45233, 7.996488, 19.784145], [1.330445, 8.058623, 10.320942], [1.390286, 8.20426, 13.541027], [1.417323, 8.223108, 16.670552], [1.397707, 8.159841, 19.78517], [-1.436836, 11.873084, 13.562526], [-1.449394, 11.843774, 16.670552], [-1.419742, 11.904549, 19.752533], [2.98699, 4.04089, 11.932058], [2.943137, 3.968945, 15.112174], [2.971998, 4.001954, 18.273791], [-0.091665, 7.844412, 11.934067], [-0.047449, 7.909539, 15.112174], [-0.06262, 7.853586, 18.241413], [-0.116084, 7.858982, 0.021558], [1.365983, 1.832409, 10.518272], [1.292127, 1.777212, 13.582716], [1.278497, 1.741991, 16.670552], [1.352257, 1.826589, 19.725289], [1.550061, 10.149502, 13.578744], [1.56791, 10.180794, 16.670552], [1.553484, 10.118887, 19.721228], [4.360058, 1.040958, 12.048188], [4.339036, 0.994394, 15.112174], [4.353456, 1.019071, 18.197656], [-1.457498, 10.894037, 12.022009], [-1.466101, 10.881719, 15.112174], [-1.456351, 10.871672, 18.225558], [-1.463143, 10.887356, -0.078308], [0.008283, 4.824297, 10.386315], [0.015897, 4.767547, 13.563164], [0.01287, 4.787979, 16.670552], [-0.022333, 4.720582, 19.825336], [2.874361, 7.131616, 13.56556], [2.881037, 7.112582, 16.670552], [2.845264, 7.017824, 19.80325]]}}, "run_times": ["r²SCAN relaxation of a strained layer in the DFT code (20 atoms): 46 s on 16 vCPUs (AMD EPYC).", "r²SCAN bands and permittivity of a strained layer in the DFT code (20 atoms): 107 s on 16 vCPUs (AMD EPYC).", "r²SCAN, HSE06, dielectric-dependent hybrid and spin–orbit levels of a strained layer in the DFT code (20 atoms): 70 s on 16 vCPUs (AMD EPYC).", "r²SCAN relaxation of a strained layer in the DFT code (20 atoms): 44 s on 16 vCPUs (AMD EPYC).", "r²SCAN bands and permittivity of a strained layer in the DFT code (20 atoms): 293 s on 16 vCPUs (AMD EPYC).", "r²SCAN, HSE06, dielectric-dependent hybrid and spin–orbit levels of a strained layer in the DFT code (20 atoms): 68 s on 16 vCPUs (AMD EPYC).", "r²SCAN relaxation of the superlattice (140 atoms): 127 s on 16 vCPUs (AMD EPYC)."]}